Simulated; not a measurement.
{"title": "Electromigration barriers: the Os vacancy on OsAl(111)", "crystal": {"formula": "OsAl", "structure": "CsCl type", "space group": "Pm-3m (221)", "r²SCAN conventional cell's edges in Å, and its angles": [2.998, 2.998, 2.998, 90.0, 90.0, 90.0]}, "face": "An ideal cut, bare and relaxed, with no search for a reconstruction or segregation. It has Al outermost. Of this plane's 2 ideal cuts it's the lowest in r²SCAN, at the exact composition. Those cuts are all between whole layers. A face with only part of its top layer wasn't among them, and can be lower.", "method": "Plane-wave PAW DFT, in a periodic slab of 176 atoms, 8.6 Å thick, with its lowest layers held, about 15 Å of vacuum and a dipole correction, at the perfect crystal's lattice at 0 K, with no spin–orbit coupling or zero-point energy. The learned potential PET-MAD proposed the starting structures, and gives none of the values. Structures and vibrations are r²SCAN's, without spin, with 0.25 eV of Gaussian smearing and k-points about 0.21 Å⁻¹ apart. Energies are single points on an interpolated mesh that is twice as fine, extrapolated from 0.15 eV of smearing to none, each with a search for lower electronic and magnetic states at 0.37 Å⁻¹. PBEsol and RPBE take those structures, scaled to their own volumes of the crystal. The smooth cutoff's middle is 540 eV in r²SCAN and 360 eV in the others. In our usual cell, of 99 sites, the defect came too near its own image, so the whole search was repeated in this wider one. Forms or routes that had seemed lower in a narrower cell were then tried in this one by DFT, where they fitted, which gave nothing lower by over 0.03 eV (in runs that aren't listed here). The runs below include every cell's, and our tests of size began from the usual cells. The chemical potentials come from a bulk cell of 108 sites.", "lab_check": "This method missed its lab check. The main method differed from 11 measured barriers of a metal's own adatom, on faces of Al, Cu, Ir, Rh and W, by 22% on average (9 too high), and gave no value for 1 more. Our limit for passing is 20%. Vacancies, formation energies and compounds' faces are unchecked.", "our_tests": "In r²SCAN, on pure metals, larger slabs moved 47 defects' easiest barriers on average by 5% of their mean size (0.29 eV at most, and 8 by over 10%), their formation energies by 10% (0.22 eV, and 22), and 39 activation energies by 4% (0.28 eV, and 7). Denser k-points moved barriers and activation energies by under 1% on average, and δD's prefactor by up to twofold. Compounds' faces weren't tested so. A search can miss a lower form or route. ", "about": "As this defect travels it carries 1 Os atom the other way. A migration barrier is the highest saddle of the lowest route found on which the defect advances without end, over the lowest form that has the same atoms, which needn't lie on that route. How much it carries depends on its number too, so the activation energy adds its formation energy, with atoms taken from or given to the bulk. That is an effective energy at 300 °C, with the chemical potentials that the bulk's single defects set at the exact composition. δD is its number per area in equilibrium, with its vibrations' entropy, times its diffusion coefficient and an atom's volume, on a terrace with no steps or thermal expansion. Neither δD nor the activation energy is given where it forms for under 0.15 eV in this slab, since a face with so cheap a defect wouldn't stay as it was cut. Rates are from classical harmonic transition-state theory, with the forms in equilibrium with each other, and are poor for barriers under about 0.15 eV. All methods use r²SCAN's vibrations of all the free atoms, in which any mode under 0.7 THz counts as that, but for a saddle's unstable one. Diffusion is that of a walk on the listed hops. A hop with no prefactor of its own takes that of r²SCAN's limiting one, and a form with no vibrations of its own takes the entropy of r²SCAN's lowest. The walk's count of parallel paths can be threefold off. The temperatures stand for a working chip, an accelerated test and the hottest step in making its wiring, at zero pressure. The current's force isn't calculated here. Lengths are in Å, volumes in Å³, charges in e and moments in μB. Bader charges are rough, and are left out where the program found their basins unstable.", "search": {"about": "The potential tried hops of near atoms of either element into an empty site, and of two in a chain where one alone fell back. The defect had to stay within about 5 Å across, with at most three further misplaced atoms or empty sites, and no deeper than 1.6 Å. That width left out its displaced neighbours. A second search, from another seed, went on from the first. It sought no saddle over 7 eV. r²SCAN screened the likely hops by single points, and refined the lowest routes by climbing-image elastic bands.", "on the potential": {"forms": 6, "elastic bands": 23}, "in r²SCAN": {"single points": 11, "relaxations": 2, "elastic bands": 1}}, "effective formation energy of its lowest form, eV": {"r²SCAN": -0.95, "PBEsol": -0.71, "RPBE": -0.73, "spread": "0.25 eV, or 31% of their mean size"}, "supercell": [[-8.4787, 14.6855, 0.0], [-16.9573, 0.0, 0.0], [0.0, 0.0, 24.0]], "top layers of the clean face, in r²SCAN": {"Al": {"mean Bader charge": 1.62}, "Os": {"mean Bader charge": -2.77}}, "forms, with energies over each method's lowest": [{"form": 1, "energy, eV": {"r²SCAN": 0.0, "PBEsol": 0.0, "RPBE": 0.0}, "in r²SCAN": {"parts": [{"part": "Os vacancy", "site's depth under the top": 0.8, "neighbours": {"Al": "1 at 2.49, 3 at 2.58, 3 at 3.31", "Os": "3 at 2.97"}, "neighbours in the perfect cell": {"Al": "7 at 2.58", "Os": "3 at 3.00"}, "neighbours' mean Bader charges": {"Al": 1.85, "Os": -2.31}}], "other atoms far off any site, with that distance": [["Al", 0.73], ["Al", 0.73], ["Al", 0.73]], "structure": {"elements, in order": "Al48Os32Al48Os47", "positions": [[-14.8377, 13.4617, 6.5], [-16.9573, 12.2379, 8.2307], [-19.077, 11.0141, 9.9614], [-12.718, 9.7903, 6.5], [-14.8377, 8.5665, 8.2307], [-16.9573, 7.3427, 9.9614], [-10.5983, 13.4617, 6.5], [-12.718, 12.2379, 8.2307], [-14.8377, 11.0141, 9.9614], [-10.5983, 6.119, 6.5], [-12.718, 4.8952, 8.2307], [-14.8377, 3.6714, 9.9614], [-8.4787, 9.7903, 6.5], [-10.5983, 8.5665, 8.2307], [-12.718, 7.3427, 9.9614], [-23.3164, 13.4617, 6.5], [-8.4787, 12.2379, 8.2307], [-10.5983, 11.0141, 9.9614], [-8.4787, 2.4476, 6.5], [-10.5983, 1.2238, 8.2307], [-12.718, 0.0, 9.9614], [-6.359, 6.119, 6.5], [-8.4787, 4.8952, 8.2307], [-10.5983, 3.6714, 9.9614], [-21.1967, 9.7903, 6.5], [-6.359, 8.5665, 8.2307], [-8.4787, 7.3427, 9.9614], [-19.077, 13.4617, 6.5], [-21.1967, 12.2379, 8.2307], [-6.359, 11.0141, 9.9614], [-4.2393, 2.4476, 6.5], [-6.359, 1.2238, 8.2307], [-8.4787, 0.0, 9.9614], [-19.077, 6.119, 6.5], [-4.2393, 4.8952, 8.2307], [-6.359, 3.6714, 9.9614], [-16.9573, 9.7903, 6.5], [-19.077, 8.5665, 8.2307], [-4.2393, 7.3427, 9.9614], [-16.9573, 2.4476, 6.5], [-2.1197, 1.2238, 8.2307], [-4.2393, 0.0, 9.9614], [-14.8377, 6.119, 6.5], [-16.9573, 4.8952, 8.2307], [-2.1197, 3.6714, 9.9614], [-12.718, 2.4476, 6.5], [-14.8377, 1.2238, 8.2307], [0.0, 0.0, 9.9614], [-19.077, 11.0141, 7.3654], [-14.8377, 13.4617, 9.0961], [-16.9573, 7.3427, 7.3654], [-12.718, 9.7903, 9.0961], [-14.8377, 11.0141, 7.3654], [-10.5983, 13.4617, 9.0961], [-14.8377, 3.6714, 7.3654], [-10.5983, 6.119, 9.0961], [-12.718, 7.3427, 7.3654], [-8.4787, 9.7903, 9.0961], [-10.5983, 11.0141, 7.3654], [-23.3164, 13.4617, 9.0961], [-12.718, 0.0, 7.3654], [-8.4787, 2.4476, 9.0961], [-10.5983, 3.6714, 7.3654], [-6.359, 6.119, 9.0961], [-8.4787, 7.3427, 7.3654], [-21.1967, 9.7903, 9.0961], [-6.359, 11.0141, 7.3654], [-19.077, 13.4617, 9.0961], [-8.4787, 0.0, 7.3654], [-4.2393, 2.4476, 9.0961], [-6.359, 3.6714, 7.3654], [-19.077, 6.119, 9.0961], [-4.2393, 7.3427, 7.3654], [-16.9573, 9.7903, 9.0961], [-4.2393, 0.0, 7.3654], [-16.9573, 2.4476, 9.0961], [-2.1197, 3.6714, 7.3654], [-14.8377, 6.119, 9.0961], [0.0, 0.0, 7.3654], [-12.718, 2.4476, 9.0961], [-14.8377, 13.4616, 11.7664], [-16.9487, 12.2428, 13.4009], [-18.9944, 11.0622, 15.0683], [-12.7159, 9.7968, 11.6414], [-14.8379, 8.4754, 13.3678], [-16.8646, 7.3883, 15.0772], [-10.6029, 13.4567, 11.6417], [-12.7265, 12.2427, 13.401], [-14.8378, 10.3118, 15.2687], [-10.5904, 6.1236, 11.6891], [-12.7073, 4.9017, 13.411], [-14.8361, 3.6709, 15.0815], [-8.4829, 9.7928, 11.6768], [-10.5861, 8.5407, 13.4088], [-12.8112, 7.3876, 15.0773], [-23.3162, 13.4523, 11.6893], [-8.45, 12.2405, 13.4085], [-10.6813, 11.0613, 15.0684], [-8.472, 2.446, 11.6421], [-10.6765, 1.2695, 13.3672], [-12.632, 0.058, 15.0772], [-6.3591, 6.1141, 11.677], [-8.4953, 4.9186, 13.4081], [-10.606, 3.5689, 15.0771], [-21.1924, 9.7925, 11.6773], [-6.3589, 8.5664, 13.489], [-8.4458, 7.3631, 15.0485], [-19.0722, 13.4565, 11.6412], [-21.2253, 12.2398, 13.4092], [-6.3586, 10.9755, 15.0485], [-4.2461, 2.4458, 11.6409], [-6.3596, 1.2139, 13.4008], [-9.0873, 0.3516, 15.2692], [-19.085, 6.1237, 11.6893], [-4.2232, 4.9188, 13.41], [-6.3574, 3.576, 15.0681], [-16.9596, 9.7971, 11.6414], [-19.0893, 8.5406, 13.4084], [-4.2729, 7.3605, 15.0489], [-16.9602, 2.4461, 11.6646], [-2.0404, 1.269, 13.3673], [-3.6287, 0.3519, 15.27], [-14.8377, 6.1222, 11.6645], [-16.9684, 4.9015, 13.4098], [-2.1135, 3.5679, 15.0772], [-12.7152, 2.4458, 11.664], [-14.8377, 1.2113, 13.4109], [-0.0862, 0.0587, 15.0772], [-16.9358, 12.2504, 10.8229], [-19.0796, 11.0127, 12.5108], [-14.8377, 8.5609, 10.7966], [-16.972, 7.339, 12.5198], [-12.7041, 9.7816, 14.2132], [-12.7394, 12.2503, 10.823], [-14.8377, 10.9764, 12.6372], [-10.5835, 13.4533, 14.2135], [-12.7142, 4.8974, 10.8201], [-14.8376, 3.6713, 12.4965], [-10.611, 6.1116, 14.2925], [-10.5946, 8.5615, 10.8132], [-12.7033, 7.3387, 12.5203], [-8.5193, 9.8142, 14.2632], [-8.4725, 12.2372, 10.8132], [-10.5957, 11.0125, 12.5106], [-23.3163, 13.4765, 14.2927], [-10.6031, 1.2266, 10.7964], [-12.7286, -0.0109, 12.5201], [-8.4788, 2.4649, 14.2144], [-8.4811, 4.9008, 10.8131], [-10.5947, 3.6862, 12.5199], [-6.3601, 6.0717, 14.2636], [-6.359, 8.5666, 10.8445], [-8.4658, 7.3504, 12.5149], [-21.1558, 9.8133, 14.2641], [-21.2028, 12.237, 10.8134], [-6.3589, 10.999, 12.5151], [-19.0914, 13.4539, 14.2129], [-6.3592, 1.1989, 10.8228], [-8.5113, 0.0187, 12.6375], [-4.2388, 2.4632, 14.2121], [-4.237, 4.901, 10.8136], [-6.3589, 3.6743, 12.5105], [-19.0636, 6.1118, 14.2929], [-19.0808, 8.5615, 10.8131], [-4.2523, 7.3499, 12.5155], [-16.9719, 9.7817, 14.2132], [-2.1147, 1.2266, 10.7965], [-4.2066, 0.0186, 12.6373], [-16.9143, 2.4732, 14.2439], [-16.9614, 4.8974, 10.8199], [-2.1239, 3.686, 12.5202], [-14.8383, 6.0692, 14.2436], [-14.8377, 1.2192, 10.8201], [0.0111, -0.0106, 12.5202], [-12.7603, 2.472, 14.2426]]}}}, {"form": 2, "energy, eV": {"r²SCAN": 1.51, "PBEsol": 1.72, "RPBE": 1.35}, "in r²SCAN": {"parts": [{"part": "Os vacancy", "site's depth under the top": 0.8}, {"part": "Os vacancy", "site's depth under the top": 0.8}, {"part": "Os adatom", "height over the top": 0.65, "straight beneath": "Os, 4.9 down", "neighbours": {"Os": "1 at 2.42", "Al": "1 at 2.46, 2 at 2.54, 1 at 2.62"}, "moment": -0.38}], "the parts' distances from each other": [4.24, 3.04, 3.04], "other atoms far off any site, with that distance": [["Al", 0.71], ["Al", 0.71]]}}], "hops, with energies likewise": [{"hop": 1, "from form": 1, "to form": 2, "moves": ["Os goes 3.07 Å, from Os's site to off the sites", "Al swings aside and back"], "saddle, eV": {"r²SCAN": 2.12, "PBEsol": 2.38, "RPBE": 2.0}, "r²SCAN Vineyard prefactor from form 1, THz": 0.91}], "directions": {"in any direction": {"the hops in one period of r²SCAN's route, each in some orientation and sense": [1, 1], "limiting hop": {"r²SCAN": 1, "PBEsol": 1, "RPBE": 1}, "migration barrier, eV": {"r²SCAN": 2.12, "PBEsol": 2.38, "RPBE": 2.0, "spread": "0.38 eV, or 17% of their mean size"}, "rates": {"r²SCAN unstable mode, i THz": 1.7, "r²SCAN Vineyard prefactor from form 1, in the fixed cell, THz": 0.91, "log10 of the passages over one such saddle each way, per second, over the number of defects in the lowest form": {"100 °C": {"r²SCAN": -16.7, "PBEsol": -20.2, "RPBE": -15.1, "spread": 5.1}, "300 °C": {"r²SCAN": -6.7, "PBEsol": -9.0, "RPBE": -5.7, "spread": 3.3}, "400 °C": {"r²SCAN": -3.9, "PBEsol": -5.9, "RPBE": -3.0, "spread": 2.9}}}, "log10 of the defect's own diffusion coefficient at 300 °C, in cm²/s": {"r²SCAN": -21.6, "PBEsol": -23.8, "RPBE": -20.5}, "limiting saddle, in r²SCAN": {"moving atoms": [{"element": "Os", "off the straight line": 0.38, "neighbours": {"Al": "1 at 2.35, 1 at 2.40, 1 at 2.63", "Os": "1 at 2.42, 1 at 2.97"}, "Bader charge": -1.75, "moment": 0.67}, {"element": "Al", "off the straight line": 0.09, "neighbours": {"Os": "1 at 2.35, 1 at 2.40, 1 at 2.73, 1 at 2.88", "Al": "1 at 2.73"}, "Bader charge": 1.69}], "structure": {"elements, in order": "Al48Os32Al48Os47", "positions": [[-14.8377, 13.4617, 6.5], [-16.9573, 12.2379, 8.2307], [-19.077, 11.0141, 9.9614], [-12.718, 9.7903, 6.5], [-14.8377, 8.5665, 8.2307], [-16.9573, 7.3427, 9.9614], [-10.5983, 13.4617, 6.5], [-12.718, 12.2379, 8.2307], [-14.8377, 11.0141, 9.9614], [-10.5983, 6.119, 6.5], [-12.718, 4.8952, 8.2307], [-14.8377, 3.6714, 9.9614], [-8.4787, 9.7903, 6.5], [-10.5983, 8.5665, 8.2307], [-12.718, 7.3427, 9.9614], [-23.3164, 13.4617, 6.5], [-8.4787, 12.2379, 8.2307], [-10.5983, 11.0141, 9.9614], [-8.4787, 2.4476, 6.5], [-10.5983, 1.2238, 8.2307], [-12.718, 0.0, 9.9614], [-6.359, 6.119, 6.5], [-8.4787, 4.8952, 8.2307], [-10.5983, 3.6714, 9.9614], [-21.1967, 9.7903, 6.5], [-6.359, 8.5665, 8.2307], [-8.4787, 7.3427, 9.9614], [-19.077, 13.4617, 6.5], [-21.1967, 12.2379, 8.2307], [-6.359, 11.0141, 9.9614], [-4.2393, 2.4476, 6.5], [-6.359, 1.2238, 8.2307], [-8.4787, 0.0, 9.9614], [-19.077, 6.119, 6.5], [-4.2393, 4.8952, 8.2307], [-6.359, 3.6714, 9.9614], [-16.9573, 9.7903, 6.5], [-19.077, 8.5665, 8.2307], [-4.2393, 7.3427, 9.9614], [-16.9573, 2.4476, 6.5], [-2.1197, 1.2238, 8.2307], [-4.2393, 0.0, 9.9614], [-14.8377, 6.119, 6.5], [-16.9573, 4.8952, 8.2307], [-2.1197, 3.6714, 9.9614], [-12.718, 2.4476, 6.5], [-14.8377, 1.2238, 8.2307], [0.0, 0.0, 9.9614], [-19.077, 11.0141, 7.3654], [-14.8377, 13.4617, 9.0961], [-16.9573, 7.3427, 7.3654], [-12.718, 9.7903, 9.0961], [-14.8377, 11.0141, 7.3654], [-10.5983, 13.4617, 9.0961], [-14.8377, 3.6714, 7.3654], [-10.5983, 6.119, 9.0961], [-12.718, 7.3427, 7.3654], [-8.4787, 9.7903, 9.0961], [-10.5983, 11.0141, 7.3654], [-23.3164, 13.4617, 9.0961], [-12.718, 0.0, 7.3654], [-8.4787, 2.4476, 9.0961], [-10.5983, 3.6714, 7.3654], [-6.359, 6.119, 9.0961], [-8.4787, 7.3427, 7.3654], [-21.1967, 9.7903, 9.0961], [-6.359, 11.0141, 7.3654], [-19.077, 13.4617, 9.0961], [-8.4787, 0.0, 7.3654], [-4.2393, 2.4476, 9.0961], [-6.359, 3.6714, 7.3654], [-19.077, 6.119, 9.0961], [-4.2393, 7.3427, 7.3654], [-16.9573, 9.7903, 9.0961], [-4.2393, 0.0, 7.3654], [-16.9573, 2.4476, 9.0961], [-2.1197, 3.6714, 7.3654], [-14.8377, 6.119, 9.0961], [0.0, 0.0, 7.3654], [-12.718, 2.4476, 9.0961], [-14.8649, 13.509, 11.7119], [-16.9768, 12.2906, 13.4126], [-18.9474, 10.9842, 15.0576], [-12.6959, 9.771, 11.7311], [-14.8106, 8.4979, 13.3855], [-16.9247, 7.442, 15.0589], [-10.6292, 13.4466, 11.6955], [-12.9361, 12.3355, 13.2115], [-14.6438, 10.9308, 15.02], [-10.5768, 6.1282, 11.6418], [-12.743, 4.8018, 13.3623], [-14.7604, 3.7353, 15.0958], [-8.5182, 9.8215, 11.6485], [-10.5761, 8.5631, 13.4503], [-12.7267, 6.6277, 15.275], [-23.3283, 13.4519, 11.6757], [-8.4376, 12.2452, 13.4244], [-9.7674, 11.0206, 15.4715], [-8.4721, 2.4581, 11.6506], [-10.6859, 1.2563, 13.3617], [-12.6223, 0.0259, 15.0917], [-6.3424, 6.1327, 11.6891], [-8.4454, 4.9291, 13.3571], [-10.7546, 3.6051, 15.109], [-21.1945, 9.7974, 11.6849], [-6.2434, 8.5198, 13.3731], [-8.5435, 7.2942, 15.0758], [-19.0722, 13.4593, 11.6568], [-21.2226, 12.2409, 13.3934], [-6.4091, 11.1146, 15.0708], [-4.2454, 2.4684, 11.6335], [-6.3951, 1.2524, 13.425], [-9.0843, 0.3597, 15.2582], [-19.0568, 6.0939, 11.6807], [-4.225, 4.9313, 13.4204], [-6.3819, 3.6027, 15.0532], [-17.0016, 9.7577, 11.6411], [-19.0258, 8.5919, 13.5128], [-4.1731, 7.3693, 15.0396], [-16.9659, 2.4307, 11.6851], [-2.051, 1.2171, 13.4479], [-3.9095, 0.2803, 15.1486], [-14.8299, 6.1268, 11.6595], [-16.9705, 4.8557, 13.3968], [-2.0853, 3.5549, 15.0617], [-12.7158, 2.449, 11.6559], [-14.8592, 1.212, 13.3475], [-0.1196, -0.103, 15.0702], [-16.9469, 12.2443, 10.8307], [-19.0807, 11.0112, 12.5174], [-14.8164, 8.5742, 10.8249], [-16.965, 7.328, 12.5162], [-12.1004, 11.5491, 15.2648], [-12.7285, 12.219, 10.7891], [-14.9121, 10.9885, 12.5041], [-10.7227, 13.3192, 14.3575], [-12.7146, 4.8914, 10.7922], [-14.8589, 3.6651, 12.5012], [-10.5958, 6.0627, 14.2193], [-10.6111, 8.5738, 10.8393], [-12.6874, 7.2969, 12.648], [-8.3195, 9.6783, 14.2044], [-8.4949, 12.2457, 10.8277], [-10.6417, 11.0208, 12.73], [-23.2933, 13.5185, 14.275], [-10.6016, 1.2274, 10.7921], [-12.7333, -0.0162, 12.502], [-8.5384, 2.5075, 14.2303], [-8.4686, 4.9013, 10.7903], [-10.5842, 3.6868, 12.5279], [-6.3552, 6.1098, 14.2909], [-6.3534, 8.5712, 10.806], [-8.455, 7.3677, 12.5114], [-21.178, 9.8353, 14.2809], [-21.2008, 12.2383, 10.8092], [-6.3561, 11.0023, 12.5153], [-19.1045, 13.4365, 14.24], [-6.3639, 1.2197, 10.8288], [-8.517, 0.0385, 12.6351], [-4.2452, 2.4864, 14.2112], [-4.2343, 4.9092, 10.8155], [-6.3485, 3.6898, 12.508], [-19.0324, 6.099, 14.2746], [-19.0895, 8.5542, 10.8396], [-4.1823, 7.3438, 12.5078], [-16.8164, 9.8523, 14.218], [-2.1111, 1.2158, 10.8194], [-4.2359, 0.0656, 12.5854], [-16.8907, 2.4311, 14.2878], [-16.9527, 4.8858, 10.8117], [-2.1261, 3.6576, 12.5206], [-14.8794, 6.0954, 14.2453], [-14.8401, 1.2222, 10.7975], [-0.0208, -0.028, 12.536], [-12.7924, 2.4027, 14.2312]]}}}}, "in a cell of 99 sites, which isn't used": {"effective formation energy, eV": {"r²SCAN": -0.87, "PBEsol": -0.64, "RPBE": -0.66}, "migration barrier, eV": {"in any direction": {"r²SCAN": 1.99, "PBEsol": 2.22, "RPBE": 1.86}}}, "in a cell of 132 sites, which isn't used": {"effective formation energy, eV": {"r²SCAN": -1.03, "PBEsol": -0.75, "RPBE": -0.8}, "migration barrier, eV": {"in any direction": {"r²SCAN": 2.26, "PBEsol": 2.45, "RPBE": 2.12}}}, "for reference, copper's vacancy on (111), calculated alike": {"migration barrier, eV": {"r²SCAN": 0.74, "PBEsol": 0.75, "RPBE": 0.63}, "activation energy, with its formation, eV": {"r²SCAN": 1.61, "PBEsol": 1.68, "RPBE": 1.35}}, "doubts": ["No wider cell was run, for its cost.", "In r²SCAN the Al vacancy on (111) forms for under 0.15 eV, so in equilibrium this face wouldn't stay as it was cut.", "In r²SCAN the Os vacancy on (111) forms for under 0.15 eV, so in equilibrium this face wouldn't stay as it was cut.", "Some of these results are doubtful; see the notes after them."], "notes_on_the_results": {"doubts": ["Its lowest form, or one on its route, disturbs atoms half a cell apart, and so feels its own image. A larger cell could change its energies by more than in our tests. ", "The search found other magnetic states, lower by up to 0.03 eV in r²SCAN. Their energies are used, but their structures weren't relaxed again. r²SCAN tends to overstate metals' magnetism.", "In r²SCAN the Al adatom on (111) forms for under 0.15 eV, so in equilibrium this face wouldn't stay as it was cut.", "In r²SCAN the Os adatom on (111) forms for under 0.15 eV, so in equilibrium this face wouldn't stay as it was cut.", "Among the single defects, which set the chemical potentials: The search found other magnetic states, lower by up to 0.22 eV in r²SCAN and 0.08 eV in RPBE. Their energies are used, but their structures weren't relaxed again. r²SCAN tends to overstate metals' magnetism."]}, "run_times": ["r²SCAN relaxation of the crystal, and its stresses in each functional, in the DFT code (2 atoms): 35 s on 16 vCPUs (AMD EPYC).", "r²SCAN relaxation of the clean face in the DFT code (11 atoms): 6 s on 16 vCPUs (AMD EPYC).", "r²SCAN relaxation, 7 runs (99 to 176 atoms): 12 to 15 s each on one H100.", "r²SCAN single point, with a search for lower electronic states, in the DFT code, 4 runs (98 to 99 atoms): 407 to 2,233 s each on 16 vCPUs (AMD EPYC, Intel Xeon).", "PBEsol single point, with a search for lower electronic states, in the DFT code, 3 runs (98 to 99 atoms): 113 to 303 s each on 16 vCPUs (AMD EPYC, Intel Xeon).", "RPBE single point, with a search for lower electronic states, in the DFT code, 4 runs (98 to 99 atoms): 290 to 1,508 s each on 16 vCPUs (Intel Xeon).", "r²SCAN vibrations in the DFT code (99 atoms): 677 s on 16 vCPUs (Intel Xeon).", "search for forms and paths on a learned potential, 4 runs (98 to 175 atoms): 652 to 1,195 s each on 16 vCPUs (AMD EPYC).", "r²SCAN single points on proposed structures in the DFT code (98 atoms): 438 s on 16 vCPUs (Intel Xeon).", "r²SCAN single points on proposed structures in the DFT code, 7 runs (98 to 175 atoms): 11 to 34 s each on one H100.", "r²SCAN relaxation, 3 runs (98 to 132 atoms): 52 to 192 s each on 16 vCPUs (AMD EPYC, Intel Xeon).", "r²SCAN climbing-image elastic band in the DFT code, 6 runs (98 to 175 atoms): 42 to 80 s each on one H100.", "PBEsol single point, with a search for lower electronic states, in the DFT code, 12 runs (98 to 176 atoms): 16 to 30 s each on one H100.", "r²SCAN vibrations, for some of the atoms, in the DFT code, 7 runs (98 atoms): 1,869 to 5,586 s each on 16 vCPUs (AMD EPYC, Intel Xeon).", "r²SCAN single point, with a search for lower electronic states, in the DFT code, 11 runs (98 to 176 atoms): 44 to 171 s each on one H100.", "RPBE single point, with a search for lower electronic states, in the DFT code, 11 runs (98 to 176 atoms): 17 to 28 s each on one H100.", "r²SCAN vibrations, for some of the atoms, in the DFT code, 18 runs (98 to 175 atoms): 125 to 350 s each on one H100.", "r²SCAN vibrations in the DFT code, 2 runs (132 to 176 atoms): 37 to 55 s each on one H100."]}